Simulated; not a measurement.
{"formula": "MgS2", "space_group": "Pa-3", "property": "Bader charges", "method": {"name": "r²SCAN, with Bader's analysis of the density", "program": "our DFT code", "known_error": "In our tests on over 100 crystals, our DFT code's and VASP's mean charges of an element differed by 0.01 e in the median, and by about 0.3 e at most, in perchlorates, where our DFT code's match a calculation with all the electrons."}, "notes": ["A Bader charge is not an oxidation state: in a salt it's usually smaller, and in an alloy it also counts how the atoms share the space.", "Our own script averages the atoms' charges, and gives any maximum of the density on a bond between two like atoms of a non-metal or metalloid to those atoms.", "The remaining notes are on the crystal's structure and ground state.", "The gap in r²SCAN is typically 20 to 30% too narrow, by our tests."], "values": {"mean_charges_e": {"Mg": 1.69, "S": -0.85}, "mean_basin_volumes_Å3": {"Mg": 5.7, "S": 25.6}}, "structure": {"cell": {"a": 6.108}, "sites": [["Mg", "4a", 0, 0, 0], ["S", "8c", 0.4011, 0.4011, 0.4011]], "relaxed_in": "r²SCAN", "starting_structure": "a calculated one from the Alexandria database"}, "ground_state": {"method": "r²SCAN", "program": "our DFT code", "energy_above_hull_meV_per_atom": 5, "magnetic_order": "none"}, "run_times": {"this_property": ["Our DFT code, r²SCAN single point with Bader charges (12 atoms, 250 k-points): 9 s on 4 vCPUs (AMD EPYC)."]}}